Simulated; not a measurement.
{"formula": "Ba2CrO4", "space_group": "P2_1/c", "property": "dielectric response", "method": {"name": "r²SCAN+U (U = 1 eV on Cr) finite displacements for the vibrations and the Born charges, by forces and Berry phases, and HSE06 perturbation theory for the electronic permittivity, at 0 K, in its magnetic order and averaged over that order's domains", "program": "dft", "known_error": "In our tests of this method on magnetic insulators in which HSE06 gave a value, most of them with a U, the electronic permittivity was typically 5% from the measured one (12 crystals, whose mean errors reached 10%), and the static one typically 7% (15, many measured at room temperature, whose mean errors reached 21%)."}, "notes": ["Perturbation theory here doesn't take r²SCAN with spin, so the electronic permittivity is HSE06's, on the same structure.", "The indices and the reflectance, at normal incidence, hold well below the gap and above the vibrations, and the polarisability is by Clausius and Mossotti's relation. A single permittivity is a mean over directions, and the single index and the reflectance follow from the mean electronic permittivity. The principal indices are listed lowest first, and the birefringence is their spread.", "Tensors have x along a and y in the plane of a and b, and a Born tensor is that of the atom at its site's listed position, with a row for each direction of the field. An element's sites are numbered in the structure's order.", "The listed frequencies are harmonic, at Γ and transverse, with each degenerate set given once. Stability away from Γ wasn't calculated.", "The remaining notes are on the crystal's structure and ground state.", "In our tests on oxides, the gap in r²SCAN with a U missed measured ones by 0.5 eV on average, and was about as often too wide as too narrow.", "r²SCAN+U can choose the wrong magnetic order, or give one to a crystal that really has none.", "With a U, an order of the d orbitals can distort a crystal far more than it really does."], "caution": "The crystal's structure or ground state is in some doubt; see the notes after the results.", "values": {"static_permittivity": 20.2, "electronic_permittivity": 3.74, "ionic_permittivity": 16.5, "refractive_index": 1.93, "principal_refractive_indices": [1.892, 1.942, 1.97], "birefringence": 0.078, "reflectance_below_the_gap": 0.101, "electronic_polarisability_Å3_per_formula_unit": 13.6, "static_permittivity_tensor": [[23.2, 0, -3.7], [0, 15.2, 0], [-3.7, 0, 22.2]], "electronic_permittivity_tensor": [[3.76, 0, 0.04], [0, 3.88, 0], [0.04, 0, 3.59]], "born_charges_e": [{"site": "Ba1", "mean": 2.92, "tensor": [[2.85, 0.11, -0.08], [-0.08, 2.75, 0.01], [0.05, 0.15, 3.18]]}, {"site": "Ba2", "mean": 2.77, "tensor": [[2.71, 0.08, 0.11], [0.07, 3.29, -0.04], [-0.03, 0.05, 2.31]]}, {"site": "Cr", "mean": 3.4, "tensor": [[3.63, 0.07, 0.09], [0.03, 3.72, 0.02], [0.13, -0.05, 2.86]]}, {"site": "O1", "mean": -2.29, "tensor": [[-2.93, -0.68, 0.49], [-0.47, -2.1, 0.28], [0.52, 0.22, -1.85]]}, {"site": "O2", "mean": -2.26, "tensor": [[-1.87, 0.13, 0.14], [0.07, -2.07, -0.5], [0.05, -0.48, -2.86]]}, {"site": "O3", "mean": -2.26, "tensor": [[-1.42, 0.21, 0.05], [0.25, -3.83, 0.17], [0.09, 0.07, -1.53]]}, {"site": "O4", "mean": -2.28, "tensor": [[-2.96, -0.47, -0.81], [-0.3, -1.76, -0.34], [-0.82, -0.17, -2.12]]}], "infrared_active_frequencies_cm-1": [49, 51, 67, 76, 81, 94, 101, 104, 109, 113, 126, 130, 140, 145, 154, 157, 161, 169, 178, 179, 194, 263, 263, 277, 289, 295, 300, 312, 315, 342, 355, 654, 673, 677, 693, 723, 731, 767, 772], "permittivity_that_each_adds": [0.01, 2.06, 0.15, 2.7, 0.0, 0.41, 0.04, 2.21, 0.0, 0.04, 1.29, 0.44, 0.27, 0.67, 0.99, 0.99, 0.88, 1.34, 0.1, 0.09, 0.04, 0.0, 0.03, 0.02, 0.16, 0.0, 0.17, 0.09, 0.07, 0.16, 0.02, 0.26, 0.0, 0.33, 0.3, 0.04, 0.07, 0.0, 0.0], "other_optical_frequencies_cm-1": [53, 60, 62, 70, 73, 81, 88, 88, 91, 99, 109, 113, 124, 128, 144, 144, 146, 154, 160, 171, 178, 183, 188, 200, 261, 277, 285, 287, 311, 319, 327, 328, 360, 371, 640, 652, 680, 681, 704, 729, 764, 769], "highest_polar_longitudinal_frequency_cm-1": 815}, "structure": {"cell": {"a": 5.972, "b": 7.636, "c": 11.801, "beta": 117.61}, "sites": [["Ba", "4e", 0.0358, 0.0023, 0.3035], ["Ba", "4e", 0.3156, 0.1533, 0.0742], ["Cr", "4e", 0.3367, 0.7184, 0.0803], ["O", "4e", 0.1477, 0.678, 0.6404], ["O", "4e", 0.2198, 0.6847, 0.4246], ["O", "4e", 0.2992, 0.0089, 0.5758], ["O", "4e", 0.3451, 0.217, 0.8346]], "relaxed_in": "r²SCAN+U (U = 1 eV on Cr)", "starting_structure": "a measured one from the Crystallography Open Database"}, "ground_state": {"method": "r²SCAN+U", "program": "dft", "energy_above_hull_meV_per_atom": 0, "magnetic_order": "ferrimagnetic", "kind_of_order_is_decided_in_this_method": false}, "notes_on_the_results": {"notes": ["Of the 16.5 that the ions add to the mean permittivity, 2.70 comes from the vibration at 76 cm⁻¹ (kinetic energy 47% O and 46% Ba), 2.21 from that at 104 cm⁻¹ (49% O and 44% Ba) and 2.06 from that at 51 cm⁻¹ (64% Ba, 23% O and 13% Cr). The polar vibrations' mean frequency, weighted by what each adds and taken over inverse squares, is 93 cm⁻¹.", "The lowest optical vibration's kinetic energy is 74% Ba and 20% O, and the highest one's 94% O.", "The structure's symmetry forbids piezoelectricity.", "For comparison, the crystal was relaxed again and calculated wholly in PBEsol, with a U of 2.8 eV on Cr. Its volume there is 2.5% smaller. Its gap on the k-mesh is then 1.54 eV. That gives a mean electronic permittivity of 4.45 and a static one of 22.2, with the lowest vibration at 50 cm⁻¹. That relaxation, and any run in PBEsol with phonons or Berry phases, count in this record's times, but not in its values.", "The remaining notes are on the crystal's structure and ground state.", "The crystal's relaxation began in space group Pna2_1 with 28 atoms in the primitive cell, and didn't keep that symmetry.", "The magnetic order is undecided, since the lowest states are too close to rank with confidence."]}, "run_times": {"this_property": ["r²SCAN+U finite-difference Γ-point phonons with their ground state (28 atoms, 36 k-points, spin-polarised): 52 min on 16 vCPUs (AMD EPYC).", "r²SCAN+U single point with Berry-phase polarisation, 169 runs (28 atoms, 60 k-points, spin-polarised): 38 to 75 s each on 16 vCPUs (AMD EPYC), summing to 2.6 h.", "HSE06 single point (28 atoms, 12 k-points, spin-polarised): 24 min on 16 vCPUs (AMD EPYC).", "HSE06 DFPT permittivity and Born charges with their ground state (28 atoms, 12 k-points, spin-polarised): 42 min on 32 vCPUs (AMD EPYC).", "PBEsol+U single point, 3 runs (28 atoms, spin-polarised): from 23 s (24 k-points) to 73 s (90 k-points) on 16 vCPUs (AMD EPYC), summing to 2.0 min.", "PBEsol+U search for the lowest filling of the orbitals (28 atoms, 6 k-points, spin-polarised, light settings): 27 s on 4 vCPUs (AMD EPYC).", "PBEsol+U relaxation (28 atoms, 24 k-points, spin-polarised, 6 steps): 43 s on 16 vCPUs (AMD EPYC).", "PBEsol+U single point with band energies, 3 runs (28 atoms, 90 k-points, spin-polarised): from 70 s (bands at 22 k-points) to 1.7 min (bands at 81 k-points) on 16 vCPUs (AMD EPYC), summing to 4.2 min.", "PBEsol+U DFPT Γ-point phonons, permittivity and Born charges with their ground state (28 atoms, 36 k-points, further k-points of its own for the field's response, spin-polarised): 15 min on 16 vCPUs (AMD EPYC).", "PBEsol+U DFPT Γ-point phonons with their ground state (28 atoms, 120 k-points, spin-polarised): 39 min on 16 vCPUs (AMD EPYC).", "Together these used 101 vCPU-hours."]}}